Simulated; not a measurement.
{"formula": "Ba2CaAg2", "space_group": "P4/mbm", "property": "vacancy", "of": {"defect": "Ba vacancy", "ends_as": "Ca on Ba's site beside a vacancy of Ca", "charge": 0}, "method": {"name": "r²SCAN supercell, relaxed in a fixed cell", "program": "dft", "known_error": "In 25 pure metals the vacancy's energy was 0.3 eV from the measured one on average and up to 1.1 eV off; no alloy or metallic compound was checked, and of magnetic compounds only two oxides, whose O vacancies were 0.3 and 0.9 eV too high."}, "notes": ["It is in a supercell of 60 atoms that repeats every 12.4 Å."], "caution": "Some of these results are doubtful; see the notes after them.", "values": {"formation_energy_with_its_atom_put_in_its_element_eV": 0.77, "the_same_with_no_atom_moved_eV": 1.9, "element_as": "bcc Ba (space group Im-3m)", "change_of_net_moment_muB": null}, "structure": {"cell": {"a": 8.778, "c": 4.772}, "sites": [["Ba", "4g", 0.1709, 0.6709, 0], ["Ca", "2b", 0, 0, 0.5], ["Ag", "4h", 0.379, 0.879, 0.5]], "relaxed_in": "r²SCAN", "starting_structure": "a calculated one from the Alexandria database"}, "ground_state": {"method": "r²SCAN", "program": "dft", "energy_above_hull_meV_per_atom": null, "magnetic_order": "none"}, "notes_on_the_results": {"notes": ["Relaxing moves the nearest atoms: 6 Ag by between 0.17 Å inwards and 0.02 Å outwards; 4 Ca by up to 3.97 Å inwards. One Ca atom moves into the empty site and leaves its own, so the defect is an antisite beside a vacancy of Ca. The distances that shorten by 0.4 Å or more, to under 3.6 Å, are 2 Ag–Ca from 5.91 to 3.38 Å, 1 Ag–Ca from 5.55 to 3.40 Å and 1 Ag–Ca from 7.32 to 3.43 Å.", "A learned potential (PET-OMat) gave DFT its first guess. It also pushed the atoms around this vacancy to look for other minima, and the lowest that it reached in that way led DFT to a higher form. The potential also relaxed nearby atoms of other elements into the empty site. Only its lowest result was a further starting structure for DFT, with one Ca moved in from 4.0 Å away. That led to the lowest form. A form with the site still empty could persist behind a barrier, which wasn't calculated. Such a search can miss a still lower form. Also relaxed: the same site from its first guess, 0.97 eV higher (its largest move is Ca's 0.32 Å); the same site from a pushed guess, 1.13 eV higher (its largest move is Ag's 2.56 Å and its shortest new contact is Ag–Ag at 2.89 Å). Part of that comparison is only on the relaxation's coarser k-points.", "It came out with a moment of 0.4 μB, which isn't settled, since r²SCAN gives false moments to some non-magnetic metals.", "The crystal lies above a mixture that has elemental Ba, so Ba's chemical potential in it may be above the element's, which would raise the energy by as much."]}, "run_times": {"this_property": ["The learned potential PET-OMat, relaxations of a supercell with a vacancy (59 atoms, 1 defect position): 41 s on 16 vCPUs (Intel Xeon).", "r²SCAN relaxation in a fixed cell, 3 runs (59 atoms, 8 k-points): from 44 s to 57 s (both of those: 4 steps) on 16 vCPUs (AMD EPYC), summing to 2.5 min.", "r²SCAN single point, 8 runs (59 atoms): from 24 s (8 k-points) to 4.2 min (8 k-points, spin-polarised) on 16 vCPUs, summing to 21 min.", "r²SCAN single point, 2 runs (10 atoms): 10 s (48 k-points) and 26 s (384 k-points) on 4 vCPUs (AMD EPYC).", "r²SCAN relaxation in a fixed cell, 3 runs (8 k-points): from 71 s (60 atoms, 4 steps) to 6.0 min (59 atoms, spin-polarised, 2 steps) on 16 vCPUs (Intel Xeon), summing to 9.7 min.", "r²SCAN single point, 3 runs (59 atoms, 8 k-points, spin-polarised): 6.6 to 16 min each on 16 vCPUs (Intel Xeon), summing to 37 min.", "r²SCAN single point (59 atoms, 64 k-points, spin-polarised): 14 min on 32 vCPUs (Intel Xeon).", "Together these used 26 vCPU-hours.", "Its runs, timed or not, include those on the perfect crystal, but not any shared ones behind its element's energy.", "Besides those, the learned potential PET-OMat, relaxations with an atom of another element moved into the empty site: 5 min on 16 vCPUs (Intel Xeon), for 64 vacancies at once."]}}